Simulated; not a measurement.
{"reaction": "[Sc(C₆H₅O₂)(H₂O)₆]²⁺ ⇌ [Sc(C₆H₄O₂)(H₂O)₄]⁺ + 2 H₂O + H⁺", "what": "Loss of a proton from Sc(III) with 1 × catecholate, at a net charge of +2", "ligand": {"name": "catecholate", "as_a_neutral_molecule": "C₆H₆O₂", "SMILES_without_its_movable_protons,_and_with_its_donors_numbered": "[O-:1]c1ccccc1[O-:2]"}, "about": "An equilibrium in water at 25 °C and infinite dilution, of the sort that decides what wet etches, cleans and polishes dissolve and keep in solution. A complex here has one central atom, and is given in its lowest form found, with whatever number of bound waters that has. Ions and ligands are crossed to fill series, so many of these species would really precipitate, polymerise or react further, or form too slowly to be seen, and none of that is considered.", "series": ["Loss of a proton from M(III) with 1 × catecholate, at a net charge of +2", "Loss of a proton from Sc(III) with 1 × L, at a net charge of +2", "Loss of a proton from Sc(III) with n × catecholate, at a net charge of +4 − 2n", "Loss of a proton from Sc(III) with 1 × catecholate, at a net charge of q"], "method": {"solvent": "There are two models of the water, both inside a continuum. The fuller one gives each solute 12 explicit outer waters, beyond any that are bound to its centre. The other has no outer waters. The continuum has no hydrogen bonds, and hydrates small or highly charged ions too weakly, so without outer waters a reaction that neutralises charge is often too favourable by many powers of ten.", "structures": "The learned potential OrbMol-v2, with a cheap continuum and corrections from DFT, searched the number of bound waters, the donors, the protons' places, the shape and the conformation. The lowest forms were then relaxed in B3LYP-D4 by PySCF, in C-PCM water with SMD's radii, with def2-SVP on H to F, def2-TZVP on heavier atoms (less the main groups' f functions), and diffuse functions on N, chalcogens and halogens. They were ranked by their free energy in ωB97M-V, the main method, less 8 kJ/mol for each bound water, which is our estimate of its gain from outer waters. The lowest was given outer waters, as were any close second and any likely form with one or two more bound waters, which may last only among outer ones. The lowest of those was then taken, by that method and the potential's vibrations, or by DFT's own where those were in doubt. It's used in every method. The model with no outer waters uses the form from which that cluster was begun, which needn't be its own lowest. Except under its clusters, a species is described below as it is with no outer waters.", "outer_waters": "The learned potential searched about 250 arrangements of the outer waters on that form, and B3LYP-D4 relaxed the whole of the likeliest cluster in which the solute keeps its protons and ligands. Its vibrations are from one-sided differences of DFT's forces, less the potential's estimate of their anharmonic error. A solute X has the chemical potential of X(H₂O)₁₂, less that of (H₂O)₁₂ at a twelfth of the liquid's concentration. One minimum so stands for the liquid's many arrangements. Bound waters may come off as it relaxes, which leaves more than 12 outer ones, and those further ones are subtracted at water's own chemical potential. The solute's conformation isn't searched again among the waters, so it may keep an inner hydrogen bond that they would really open. A free ligand, or an ion with only water's ligands, usually has the mean of two or three independent searches. Any CCSD(T) value with outer waters is ωB97M-V's, plus what CCSD(T) changes in the reaction without them, in which each proton is for this counted as H₃O⁺ less H₂O. There is none if a species has another form among the waters.", "free_energies": "All methods share the terms for nuclear motion: a rigid rotor with B3LYP-D4's unscaled harmonic vibrations, from differences of its forces, with Grimme's free-rotor entropy for modes under about 100 cm⁻¹. Small imaginary wavenumbers, which waters' nearly free turns often give, count as real. The terms include the spin's multiplicity and the symmetry number, which for a complex and its clusters is that of its donors on the nearest ideal polyhedron, halved if it's chiral and its ligand isn't. A linear complex has the whole molecule's, if that is larger. Other forms, conformers and orbital degeneracy aren't counted. Solutes are at 1 mol/L, and water is the pure liquid.", "energies": "Final energies are single points by PySCF, in the def2-TZVPD basis with density fitting, in SMD's continuum of water at 25 °C, with SMD18's radii for Br and I and at least 2 Å for each metal. Elements past Kr have def2's scalar-relativistic core potentials, and there is no other relativity, no spin–orbit coupling and no counterpoise correction. The second continuum is C-PCM, with 1.2 times the van der Waals radii (1.32 Å for H, and at least 2.4 Å for metals) and no surface tensions. The values in a vacuum are on the same structures. There most ions with two or more negative charges don't bind their last electrons, which only the basis holds in.", "water": "With outer waters, a water molecule's chemical potential is the step from (H₂O)₁₂ to (H₂O)₁₃, by the means of about 16 searches of each. Without them, it's that of one molecule in the continuum, at 55.34 mol/L.", "protons": "With outer waters, the proton's chemical potential is calculated, as the step from (H₂O)₁₂ to H⁺(H₂O)₁₂. Without them it isn't calculated: its hydration free energy is −1112.5 kJ/mol, which Tissandier and colleagues derived from measurements (as given by Kelly, Cramer and Truhlar, J. Phys. Chem. B 111, 408).", "properties": "Charges, spins and Wiberg's bond orders are of ωB97M-V's orbitals in SMD, in intrinsic atomic orbitals that are built on the free atoms' Hartree–Fock orbitals. The frontier levels are that calculation's too, where the lowest empty one is often a diffuse state, and the dipole is about the centre of mass.", "tests": "Of 464 species that were searched again with twice the starts, 13 came out over 14 kJ/mol lower with outer waters, which is 2.5 powers of ten in a constant, and 13 as much higher. The largest fall was 25 kJ/mol. Of 925 searches of outer waters on ions that had several, 1 ended over 25 kJ/mol above their middle one, or the lower of two. Such a stray is left out, but wouldn't be noticed in a complex with a ligand, which nearly always has only one. In 189 reactions with no outer waters, ωB97M-V/def2-QZVPPD was 2.9 kJ/mol from the main method on average (4.2% of their free energies' mean size). In 189 reactions with no outer waters, ωB97M-V by Psi4 was 0.9 kJ/mol from the main method on average (1.3% of their free energies' mean size).", "runs": "The runs below include those on rival forms, whose warnings needn't apply to the forms that are used."}, "results": [{"model": "with 12 outer waters", "equation": "[Sc(C₆H₅O₂)(H₂O)₆]²⁺ ⇌ [Sc(C₆H₄O₂)(H₂O)₄]⁺ + 2 H₂O + H⁺", "known_error": "Against 183 pKa values of complexes and oxoacids that were measured, or follow from measured constants, ωB97M-V's values with 12 outer waters were 1.6 powers of ten off on average (26% of their mean size), with a mean error of −0.3. The other methods' average misses were: PBE0-D3(BJ) 2.2, r²SCAN-D4 2.6, CCSD(T) 2.1 (on 81). Between like-charged cases that differ only in the ion or the ligand, the 1548 changes were off by 55% of their measured mean size, and 90% of the 1221 of a power of ten or more had the right sign. Within one oxidation state, the 563 changes were off by 80% of their measured mean size, and 85% of the 362 of a power of ten or more had the right sign. The check of ωB97M-V, whose marks were 2 powers of ten, 50% and 85%, was missed. For the 27 with this case's charges, the mean error was −0.4, with a standard deviation of 1.6. For the 4 with this ion, the mean error was −0.2. Too few have this ligand to give an error for those.", "scatter": "Independent searches of one solute's outer waters scatter by about 6 kJ/mol, which here is a standard deviation of about 1.4 in the value.", "pKa": {"ωB97M-V": -2.8, "PBE0-D3(BJ)": -7.4, "r²SCAN-D4": -5.6}, "agreement": "The 3 methods agree in sign, and span 4.6, or 164% of ωB97M-V's value. They share the structures and the model of the water, whose errors aren't in that spread."}, {"model": "with no outer waters", "equation": "[Sc(C₆H₅O₂)(H₂O)₆]²⁺ ⇌ [Sc(C₆H₄O₂)(H₂O)₄]⁺ + 2 H₂O + H⁺", "known_error": "Against 184 pKa values of complexes and oxoacids that were measured, or follow from measured constants, ωB97M-V's values with no outer waters were 3.7 powers of ten off on average (61% of their mean size), with a mean error of −1.6. The other methods' average misses were: PBE0-D3(BJ) 3.7, r²SCAN-D4 3.6, LC-ωPBE-D3(BJ) 3.8, CCSD(T) 4.3 (on 98). Between like-charged cases that differ only in the ion or the ligand, the 1583 changes were off by 91% of their measured mean size, and 87% of the 1256 of a power of ten or more had the right sign. Within one oxidation state, the 564 changes were off by 118% of their measured mean size, and 85% of the 363 of a power of ten or more had the right sign. The check of ωB97M-V, whose marks were 2 powers of ten, 50% and 85%, was missed. For the 27 with this case's charges, the mean error was −3.1, with a standard deviation of 2.6. For the 4 with this ion, the mean error was −1.9. Too few have this ligand to give an error for those.", "pKa": {"ωB97M-V": -4.2, "PBE0-D3(BJ)": -2.6, "r²SCAN-D4": -2.7, "LC-ωPBE-D3(BJ)": -3.2}, "agreement": "The 4 methods agree in sign, and span 1.6, or 38% of ωB97M-V's value. They share the structures and the model of the water, whose errors aren't in that spread.", "in_another_continuum": {"ωB97M-V in C-PCM": -4.6}}], "free_energy's_parts_kJ_per_mol": {"ωB97M-V energy in a vacuum": 811.3, "ωB97M-V SMD solvation": 413.6, "the protons' cited hydration": -1112.5, "B3LYP-D4 nuclear motion, with spin and symmetry": -136.3, "total with no outer waters": -23.9, "ωB97M-V change to the model with outer waters": 8.2, "total with 12 outer waters": -15.8}, "species": [{"species": "[Sc(C₆H₅O₂)(H₂O)₆]²⁺", "spin": "singlet", "coordination_number": 7, "shape": "pentagonal bipyramidal", "opposite_each_other": ["H₂O and phenolic O of C₆H₅O₂"], "bonds_to_the_centre": [{"donor": "phenolic O of C₆H₅O₂", "B3LYP-D4_lengths_Å": [1.918], "ωB97M-V_bond_orders": [0.79]}, {"donor": "H₂O", "B3LYP-D4_lengths_Å": [2.214, 2.234, 2.238, 2.265, 2.272, 2.273], "ωB97M-V_bond_orders": [0.31, 0.32, 0.31, 0.3, 0.3, 0.29]}], "ωB97M-V_charges_e": {"Sc": 1.43, "C₆H₅O₂": -0.4, "H₂O, on average": 0.16}, "the_ligands'_movable_protons_are_on": {"phenolic O": 1}, "most_positive_proton": {"on": "O", "ωB97M-V_charge_e": 0.441, "B3LYP-D4_bond_length_Å": 0.971}, "ωB97M-V_levels_eV": {"highest filled": -8.245, "lowest empty": 0.351}, "ωB97M-V_dipole_D": 21.88, "ωB97M-V_SMD_solvation_energy_kJ_per_mol": -883.4, "B3LYP-D4_zero_point_energy_kJ_per_mol": 651.8, "symmetry_number": 5, "searched": {"relaxations by the learned potential": 176, "constitutions ranked by DFT": 19, "forms that DFT began to relax": 9}, "other_forms": [{"form": "[Sc(C₆H₅O₂)(H₂O)₅]²⁺", "spin": "singlet", "shape": "octahedral", "donors": {"phenolic O of C₆H₅O₂": 1, "H₂O": 5}, "the_ligands'_movable_protons_are_on": {"phenolic O": 1}, "free_energy_above_it_with_no_outer_waters_kJ_per_mol": {"ωB97M-V": -8.1, "PBE0-D3(BJ)": -12.8, "r²SCAN-D4": -5.0, "LC-ωPBE-D3(BJ)": -15.2}}, {"form": "[Sc(C₆H₅O₂)(H₂O)₇]²⁺", "spin": "singlet", "shape": "dodecahedral", "donors": {"phenolic O of C₆H₅O₂": 1, "H₂O": 7}, "the_ligands'_movable_protons_are_on": {"phenolic O": 1}, "free_energy_above_it_with_no_outer_waters_kJ_per_mol": {"ωB97M-V": 8.8, "PBE0-D3(BJ)": 16.6, "r²SCAN-D4": 8.3, "LC-ωPBE-D3(BJ)": 16.0}}], "B3LYP-D4_harmonic_wavenumbers_cm⁻¹": "28 44 59 70 79 105 112 133 149 158 160 174 184 194 210 217 228 232 239 260 270 277 283 302 309 320 327 334 343 354 364 375 392 409 429 479 518 521 526 548 563 571 573 579 595 641 723 753 768 806 880 904 926 961 1003 1056 1109 1148 1172 1247 1299 1324 1375 1482 1534 1556 1562 1569 1581 1595 1606 1633 1650 3176 3182 3192 3202 3530 3557 3743 3750 3751 3753 3766 3795 3797 3820 3829 3830 3835", "B3LYP-D4_atoms_Å": "Sc 0.000 0.000 0.000; O 0.105 -0.951 -1.663; C -0.285 -1.624 -2.747; C 0.656 -2.118 -3.666; C 0.254 -2.824 -4.804; C -1.104 -3.049 -5.046; C -2.057 -2.564 -4.142; C -1.656 -1.860 -3.007; O -2.570 -1.371 -2.096; H 1.714 -1.935 -3.464; H 1.008 -3.198 -5.502; H -1.429 -3.599 -5.932; H -3.125 -2.728 -4.311; O -0.537 1.060 1.868; O 2.253 0.229 -0.009; O -1.861 1.003 -0.835; O 0.522 2.088 -0.616; O -1.657 -1.462 0.528; O 0.802 -1.495 1.453; H -3.477 -1.585 -2.373; H -0.989 1.918 1.842; H -0.902 0.580 2.629; H 2.659 0.795 0.668; H 2.775 -0.590 -0.013; H -2.518 1.299 -0.185; H -2.317 0.342 -1.399; H 1.379 2.262 -1.038; H -0.153 2.525 -1.159; H -2.298 -1.164 1.194; H -2.173 -1.630 -0.289; H 0.166 -2.023 1.962; H 1.535 -1.282 2.053", "forms_compared_with_outer_waters": {"about": "Each is from its own search, and as DFT left it. Their free energies are by ωB97M-V and the learned potential's vibrations, and are unsure by about 10 kJ/mol. ", "forms": [{"form": "[Sc(C₆H₅O₂)(H₂O)₆]²⁺", "spin": "singlet", "shape": "pentagonal bipyramidal", "donors": {"phenolic O of C₆H₅O₂": 1, "H₂O": 6}, "the_ligands'_movable_protons_are_on": {"phenolic O": 1}, "free_energy_kJ_per_mol": 0}, {"form": "[Sc(C₆H₅O₂)(H₂O)₅]²⁺", "spin": "singlet", "shape": "octahedral", "donors": {"phenolic O of C₆H₅O₂": 1, "H₂O": 5}, "the_ligands'_movable_protons_are_on": {"phenolic O": 1}, "free_energy_kJ_per_mol": 4}, {"form": "[Sc(C₆H₅O₂)(H₂O)₆]²⁺", "spin": "singlet", "shape": "capped trigonal prismatic", "donors": {"phenolic O of C₆H₅O₂": 1, "H₂O": 6}, "the_ligands'_movable_protons_are_on": {"phenolic O": 1}, "free_energy_kJ_per_mol": 12}]}, "its_clusters_with_outer_waters": [{"hydrogen_bonds_given_to_the_outer_waters": 10, "hydrogen_bonds_taken_from_them": 3, "ωB97M-V_charge_on_them_e": 0.63, "B3LYP-D4_bonds_to_the_centre_Å": {"phenolic O of C₆H₅O₂": [1.943], "H₂O": [2.193, 2.224, 2.243, 2.252, 2.274, 2.307]}, "ωB97M-V_chemical_potential_less_that_with_no_outer_waters_kJ_per_mol": -29.1}], "the_first_cluster's_B3LYP-D4_atoms_Å": "Sc 0.000 0.000 0.000; O 0.212 -1.160 -1.544; C -0.070 -2.147 -2.390; C 0.952 -2.837 -3.067; C 0.660 -3.884 -3.949; C -0.667 -4.256 -4.174; C -1.701 -3.578 -3.514; C -1.414 -2.535 -2.634; O -2.396 -1.848 -1.965; H 1.985 -2.525 -2.891; H 1.475 -4.403 -4.461; H -0.908 -5.072 -4.860; H -2.743 -3.858 -3.681; O -0.418 1.133 1.831; O 2.218 0.328 -0.044; O -1.870 0.751 -1.053; O 0.428 2.022 -0.821; O -1.688 -1.432 0.647; O 0.848 -1.441 1.509; H -3.314 -2.134 -2.230; H -1.008 1.944 1.761; H -0.705 0.629 2.633; H 2.472 0.908 0.708; H 2.824 -0.458 0.010; H -2.633 1.043 -0.493; H -2.195 -0.031 -1.547; H 1.291 2.425 -0.647; H -0.223 2.763 -0.902; H -2.413 -1.020 1.186; H -2.104 -1.732 -0.192; H 0.230 -1.862 2.134; H 1.665 -1.227 2.032; O -4.908 -2.486 -2.604; H -5.467 -1.692 -2.619; H -5.324 -3.065 -1.946; O -3.931 1.507 0.573; H -4.832 1.684 0.264; H -3.991 0.775 1.233; O -2.031 3.220 1.576; H -1.736 3.671 0.757; H -2.827 2.719 1.284; O -1.297 -0.312 3.957; H -1.156 -1.276 3.861; H -1.104 -0.095 4.882; O 3.098 -0.813 2.874; H 2.953 0.161 2.874; H 3.155 -1.080 3.804; O -4.026 -2.936 3.489; H -4.467 -3.631 2.977; H -3.066 -3.099 3.365; O 3.920 -1.766 0.316; H 3.863 -1.595 1.277; H 3.317 -2.530 0.170; O 2.297 1.748 2.323; H 2.535 2.656 2.560; H 1.315 1.714 2.284; O -3.573 -0.452 2.374; H -3.942 -1.306 2.700; H -2.898 -0.216 3.045; O -1.274 4.135 -0.967; H -0.853 4.987 -1.162; H -2.005 4.059 -1.601; O 1.842 -3.657 0.079; H 1.354 -2.924 0.514; H 1.508 -3.667 -0.833; O -1.247 -2.956 2.889; H -0.836 -3.834 2.869; H -1.469 -2.730 1.958"}, {"species": "[Sc(C₆H₄O₂)(H₂O)₄]⁺", "spin": "singlet", "coordination_number": 6, "shape": "octahedral", "opposite_each_other": ["H₂O and H₂O", "H₂O and phenolic O of C₆H₄O₂", "H₂O and phenolic O of C₆H₄O₂"], "bonds_to_the_centre": [{"donor": "phenolic O of C₆H₄O₂", "B3LYP-D4_lengths_Å": [2.005, 2.019], "ωB97M-V_bond_orders": [0.64, 0.61]}, {"donor": "H₂O", "B3LYP-D4_lengths_Å": [2.193, 2.195, 2.213, 2.214], "ωB97M-V_bond_orders": [0.34, 0.34, 0.32, 0.31]}], "ωB97M-V_charges_e": {"Sc": 1.46, "C₆H₄O₂": -1.21, "H₂O, on average": 0.19}, "most_positive_proton": {"on": "O", "ωB97M-V_charge_e": 0.444, "B3LYP-D4_bond_length_Å": 0.971}, "ωB97M-V_levels_eV": {"highest filled": -7.642, "lowest empty": 0.441}, "ωB97M-V_dipole_D": 21.64, "ωB97M-V_SMD_solvation_energy_kJ_per_mol": -408.2, "B3LYP-D4_zero_point_energy_kJ_per_mol": 478.0, "symmetry_number": 2, "searched": {"relaxations by the learned potential": 176, "constitutions ranked by DFT": 26, "forms that DFT began to relax": 9}, "other_forms": [{"form": "[Sc(C₆H₄O₂)(H₂O)₅]⁺", "spin": "singlet", "shape": "pentagonal bipyramidal", "donors": {"phenolic O of C₆H₄O₂": 2, "H₂O": 5}, "free_energy_above_it_with_no_outer_waters_kJ_per_mol": {"ωB97M-V": 5.1, "PBE0-D3(BJ)": 10.2, "r²SCAN-D4": 1.1, "LC-ωPBE-D3(BJ)": 12.4}}, {"form": "[Sc(C₆H₅O₂)(OH)(H₂O)₃]⁺", "spin": "singlet", "shape": "octahedral", "donors": {"phenolic O of C₆H₅O₂": 1, "phenolic OH of C₆H₅O₂": 1, "OH": 1, "H₂O": 3}, "the_ligands'_movable_protons_are_on": {"phenolic O, bound to the centre": 1}, "free_energy_above_it_with_no_outer_waters_kJ_per_mol": {"ωB97M-V": 15.5, "PBE0-D3(BJ)": 16.8, "r²SCAN-D4": 18.2, "LC-ωPBE-D3(BJ)": 14.6}}], "B3LYP-D4_harmonic_wavenumbers_cm⁻¹": "13i 27 37 67 82 92 95 105 112 126 136 145 192 198 202 209 249 261 278 283 323 323 357 377 384 453 466 469 508 513 522 551 582 604 642 756 767 815 870 872 943 987 1036 1104 1143 1213 1276 1280 1366 1474 1506 1562 1563 1568 1575 1620 1625 3167 3174 3181 3191 3744 3744 3751 3754 3819 3820 3829 3832", "B3LYP-D4_atoms_Å": "Sc 0.000 0.000 0.000; O 0.645 1.266 1.413; C 1.953 1.162 1.730; C 2.606 1.936 2.691; C 3.977 1.734 2.932; C 4.685 0.765 2.217; C 4.035 -0.020 1.247; C 2.674 0.173 0.999; O 1.949 -0.518 0.097; H 2.042 2.692 3.244; H 4.487 2.342 3.685; H 5.750 0.611 2.409; H 4.581 -0.781 0.683; O 0.177 1.475 -1.614; O -2.129 0.592 -0.113; O -0.244 -1.602 -1.508; O -0.769 -1.441 1.466; H -0.131 1.274 -2.513; H 1.000 1.981 -1.712; H -2.429 1.420 -0.523; H -2.777 0.369 0.574; H -1.001 -1.655 -2.114; H 0.512 -1.997 -1.972; H -0.996 -2.343 1.185; H -0.312 -1.528 2.319", "forms_compared_with_outer_waters": {"about": "Each is from its own search, and as DFT left it. Their free energies are by ωB97M-V and the learned potential's vibrations, and are unsure by about 10 kJ/mol. ", "forms": [{"form": "[Sc(C₆H₄O₂)(H₂O)₄]⁺", "spin": "singlet", "shape": "octahedral", "donors": {"phenolic O of C₆H₄O₂": 2, "H₂O": 4}, "free_energy_kJ_per_mol": 0}, {"form": "[Sc(C₆H₄O₂)(H₂O)₅]⁺", "spin": "singlet", "shape": "capped trigonal prismatic", "donors": {"phenolic O of C₆H₄O₂": 2, "H₂O": 5}, "free_energy_kJ_per_mol": 4}, {"form": "[Sc(C₆H₄O₂)(H₂O)₅]⁺", "spin": "singlet", "shape": "pentagonal bipyramidal", "donors": {"phenolic O of C₆H₄O₂": 2, "H₂O": 5}, "free_energy_kJ_per_mol": 10}]}, "its_clusters_with_outer_waters": [{"hydrogen_bonds_given_to_the_outer_waters": 8, "hydrogen_bonds_taken_from_them": 5, "ωB97M-V_charge_on_them_e": 0.38, "B3LYP-D4_bonds_to_the_centre_Å": {"phenolic O of C₆H₄O₂": [2.069, 2.074], "H₂O": [2.133, 2.17, 2.17, 2.172]}, "ωB97M-V_chemical_potential_less_that_with_no_outer_waters_kJ_per_mol": -46.1}], "the_first_cluster's_B3LYP-D4_atoms_Å": "Sc 0.000 0.000 0.000; O 0.400 1.540 1.331; C 1.661 1.560 1.820; C 2.119 2.475 2.771; C 3.450 2.411 3.216; C 4.316 1.437 2.710; C 3.864 0.515 1.752; C 2.542 0.573 1.306; O 2.017 -0.265 0.381; H 1.432 3.232 3.158; H 3.805 3.128 3.960; H 5.351 1.390 3.059; H 4.531 -0.251 1.347; O 0.502 1.208 -1.731; O -2.017 0.660 -0.212; O -0.185 -1.695 -1.346; O -0.700 -1.385 1.517; H -0.178 1.297 -2.460; H 1.365 0.960 -2.130; H -2.340 1.521 -0.592; H -2.750 0.169 0.223; H -0.907 -1.582 -2.022; H 0.615 -2.028 -1.830; H -0.294 -2.304 1.490; H -0.670 -1.084 2.473; O 0.477 -3.754 1.442; H 0.014 -4.380 0.866; H 1.319 -3.525 0.962; O -0.426 3.904 0.211; H 0.311 4.226 -0.329; H -0.097 3.064 0.619; O -1.509 1.450 -3.443; H -2.013 2.025 -2.831; H -1.884 0.546 -3.331; O -0.685 -0.493 4.017; H -1.334 -0.944 4.578; H -1.055 0.412 3.854; O 2.979 0.061 -2.137; H 2.828 -0.059 -1.165; H 3.857 0.458 -2.233; O 2.106 -2.489 -2.534; H 2.548 -1.608 -2.602; H 2.126 -2.880 -3.420; O -4.350 -1.870 -1.512; H -4.078 -1.696 -0.581; H -5.123 -1.304 -1.658; O -3.442 -1.283 1.030; H -3.978 -1.241 1.836; H -2.527 -1.507 1.314; O 2.728 -2.886 0.214; H 2.545 -1.920 0.338; H 2.617 -3.003 -0.750; O -2.221 -1.217 -3.045; H -2.271 -1.753 -3.851; H -3.038 -1.441 -2.522; O -2.488 3.025 -1.305; H -1.758 3.459 -0.786; H -3.293 3.534 -1.125; O -1.473 1.989 3.212; H -2.340 1.953 2.781; H -0.816 1.897 2.473"}], "run_times": ["a search by a learned potential (OrbMol-v2, with a cheap continuum), with single points and forces by B3LYP-D4 in C-PCM water in PySCF, 2 runs (34 to 35 atoms): 1,579 to 2,939 s each on 8 vCPUs (AMD EPYC).", "relaxation of the likeliest forms by B3LYP-D4 in C-PCM water, in PySCF, 2 runs (31 to 35 atoms): 1,013 to 1,084 s each on 16 vCPUs (AMD EPYC).", "a search by a learned potential (OrbMol-v2, with a cheap continuum), with single points by B3LYP-D4 in C-PCM water in PySCF (3 atoms): 18 s on 8 vCPUs (AMD EPYC).", "relaxation of the likeliest forms by B3LYP-D4 in C-PCM water, in PySCF (3 atoms): 17 s on 4 vCPUs (AMD EPYC).", "vibrations by B3LYP-D4 in C-PCM water, in PySCF (3 atoms): 5 s on 4 vCPUs (AMD EPYC).", "def2-TZVPD single points in PySCF, in four functionals in SMD water, and in ωB97M-V also in C-PCM and a vacuum, 3 runs (3 to 25 atoms): 11 to 1,217 s each on 4 vCPUs (AMD EPYC).", "def2-TZVPD single points in PySCF, in four functionals in SMD water, and in ωB97M-V also in C-PCM and a vacuum, 6 runs (28 to 35 atoms): 912 to 1,663 s each on 8 vCPUs (AMD EPYC, Intel Xeon).", "vibrations by B3LYP-D4 in C-PCM water, in PySCF, 5 runs (25 to 32 atoms): 807 to 2,091 s each on 16 vCPUs (AMD EPYC, Intel Xeon).", "relaxation of the likeliest forms by B3LYP-D4 in C-PCM water, in PySCF (29 atoms): 153 s on 8 vCPUs (Intel Xeon).", "vibrations by B3LYP-D4 in C-PCM water, in PySCF (35 atoms): 1,613 s on 32 vCPUs (AMD EPYC).", "a search for forms with more bound waters by a learned potential (OrbMol-v2, with a cheap continuum), with single points by B3LYP-D4 in C-PCM water in PySCF, 2 runs (31 to 35 atoms): 124 to 128 s each on 8 vCPUs (Intel Xeon).", "a search of outer waters by a learned potential (OrbMol-v2, with a cheap continuum), 7 runs (61 to 71 atoms): 966 to 2,086 s each on 32 vCPUs (AMD EPYC, Intel Xeon).", "relaxation with outer waters by B3LYP-D4 in C-PCM water, in PySCF, 6 runs (64 to 71 atoms): 972 to 2,922 s each on 32 vCPUs (AMD EPYC, Intel Xeon).", "def2-TZVPD single points in PySCF, in three functionals in SMD water, 5 runs (61 to 68 atoms): 1,486 to 2,875 s each on 32 vCPUs (AMD EPYC, Intel Xeon).", "def2-TZVPD single points in PySCF, in three functionals in SMD water, 2 runs (71 atoms): 1,076 to 1,661 s each on 60 vCPUs (Intel Xeon).", "vibrations with outer waters by B3LYP-D4 in C-PCM water, in PySCF, 7 runs (61 to 68 atoms): 2,172 to 9,436 s each on 32 vCPUs (AMD EPYC, Intel Xeon).", "relaxation with outer waters by B3LYP-D4 in C-PCM water, in PySCF (61 atoms): 894 s on 16 vCPUs (AMD EPYC)."]}